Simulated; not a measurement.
{"formula": "Sc6Cu2Sn", "space_group": "Immm", "property": "relaxed structure and formation energy", "method": {"name": "r²SCAN", "program": "dft", "known_error": "On alloys and other crystals with few anions or none in our tests, it missed measured formation enthalpies by 0.05 eV per atom and volumes by 1.5% on average. Its competing phases and elements may have used any of our builds. Put on one zero, their energies agreed within 0.13 meV per atom in nine of ten, but about one magnetic run in fifty ended in another state."}, "notes": ["A learned potential took the relaxation's first steps, and DFT finished it. No distortion of lower symmetry was looked for, except any that an order of spins or orbitals brings, so the crystal may be unstable against one.", "The values with spin–orbit coupling rest on a further run, with no atom moved and the spins started along c. All the others leave it out.", "The hull is built from a list of measured and predicted phases of these elements, in the same method. Most of those were relaxed by a learned potential and then loosely by DFT, which in a few left the potential's cell as it was.", "In our tests the cohesive energies of 22 transition metals missed by 0.4 eV per atom on average, and a compound carries its elements' errors in proportion.", "The states at the Fermi level are averaged over about 0.1 eV.", "A label such as Sc1 counts that element's sites, in the structure's order.", "The formation energy is relative to hcp Sc (ferromagnetic in r²SCAN, unlike the real metal; the moments lower that metal by about 40 meV per Sc atom), fcc Cu and grey Sn.", "Our list of phases has no other structure of this formula, so none was compared.", "r²SCAN puts grey tin, the reference for Sn, about 0.1 eV per atom too far below white tin, the metal (against the real difference in Mehl et al., arXiv:2010.07168). So a metal's formation energy can be about 0.1 eV too high for each Sn atom, as our fit to measured intermetallics also finds, with a wide scatter. That changes its energy above the hull only where elemental Sn is a competing phase."], "caution": "Some of these results are doubtful; see the notes after them.", "values": {"formation_energy_eV_per_atom": -0.313, "energy_above_hull_meV_per_atom": 48, "cohesive_energy_eV_per_atom": 4.23, "band_gap_eV": 0.0, "states_at_fermi_level_per_eV_per_atom": 0.73, "unenhanced_sommerfeld_coefficient_mJ_per_K2_per_mol_of_atoms": 1.72, "density_g_per_cm3": 4.48, "volume_Å3_per_atom": 21.25, "magnetic_order": "ferromagnetic", "kind_of_order_is_decided_in_this_method": false, "net_moment_μB_per_formula_unit": 0.34, "formation_energy_with_spin_orbit_eV_per_atom": -0.314, "band_gap_with_spin_orbit_eV": 0.0, "states_at_fermi_level_with_spin_orbit_per_eV_per_atom": 0.73, "dimensions_of_bonding": 3, "is_polar": false, "nearest_neighbours_Å": {"Cu–Cu": 2.37, "Sc–Cu": 2.57, "Sc–Sn": 2.93}, "neighbours": {"Sc1": "2 Cu at 2.60 and 2.96 Å, 2 Sn at 2.93 and 3.17 Å and 8 Sc at 3.21 to 3.39 Å", "Sc2": "3 Cu (1 at 2.57 and 2 at 2.80 Å), 1 Sn at 3.16 Å and 10 Sc at 3.21 to 3.56 Å", "Sc3": "3 Cu (2 at 2.80 and 1 at 2.97 Å), 2 Sn at 3.06 and 3.40 Å and 9 Sc at 3.30 to 3.48 Å", "Cu1": "1 Cu at 2.59 Å, 8 Sc (2 at 2.60, 4 at 2.80 and 2 at 2.97 Å) and 1 Sn at 3.23 Å", "Cu2": "1 Cu at 2.37 Å and 8 Sc (2 at 2.57, 4 at 2.80 and 2 at 2.96 Å)", "Sn1": "12 Sc (4 at 3.16, 4 at 3.17 and 4 at 3.40 Å) [icosahedron]", "Sn2": "8 Sc (4 at 2.93 and 4 at 3.06 Å) and 2 Cu at 3.23 Å"}, "lowest_mixture_of_other_formulas": [{"formula": "Sc2Cu", "space_group": "Pnma", "share_of_atoms": 0.667, "formation_energy_eV_per_atom": -0.205, "structure_is_by_analogy": true}, {"formula": "Sc5Sn3", "space_group": "P6_3/mcm", "share_of_atoms": 0.222, "formation_energy_eV_per_atom": -0.753, "structure_is_from": "the Materials Project"}, {"formula": "Sc3Sn", "space_group": "P6_3/mmc", "share_of_atoms": 0.111, "formation_energy_eV_per_atom": -0.509, "structure_is_from": "the Materials Project"}], "energy_above_that_mixture_meV_per_atom": 48}, "structure": {"cell": {"a": 8.864, "b": 9.052, "c": 9.535}, "sites": [["Sc", "8l", 0, 0.2902, 0.2339], ["Sc", "8m", 0.2008, 0, 0.1808], ["Sc", "8n", 0.287, 0.3129, 0], ["Cu", "4g", 0, 0.1432, 0], ["Cu", "4i", 0, 0, 0.3758], ["Sn", "2b", 0, 0.5, 0.5], ["Sn", "2d", 0.5, 0, 0.5]], "relaxed_in": "r²SCAN", "before_relaxation": {"source": "a calculated one from the Alexandria database", "space_group": "Immm", "cell": {"a": 8.934, "b": 9.059, "c": 9.521}, "sites": [["Sc", "8l", 0, 0.2896, 0.2361], ["Sc", "8m", 0.2053, 0, 0.1815], ["Sc", "8n", 0.2842, 0.3128, 0], ["Cu", "4g", 0, 0.142, 0], ["Cu", "4i", 0, 0, 0.3743], ["Sn", "2b", 0, 0.5, 0.5], ["Sn", "2d", 0.5, 0, 0.5]]}}, "notes_on_the_results": {"notes": ["The magnetic order is undecided, since the lowest states are too close to rank with confidence. DFT often gives a metal weak moments that the real one lacks, so this one's may not be real."]}, "run_times": {"relaxation_and_ground_state": ["The learned potential PET-MAD, first guess at the structure, which DFT may not use (18 atoms): 14 s on 4 vCPUs (Intel Xeon).", "r²SCAN single point, 2 runs (18 atoms): 50 s (108 k-points, light settings) and 64 s (3×3×3 k-mesh, spin-polarised) on 4 vCPUs (Intel Xeon).", "r²SCAN single point, 10 runs: from 23 s to 3.2 min (both of those: 18 atoms, 108 k-points, spin-polarised, light settings) on 16 vCPUs (Intel Xeon), summing to 15 min.", "r²SCAN relaxation (18 atoms, 108 k-points, spin-polarised, 6 steps): 3.5 min on 16 vCPUs (Intel Xeon).", "r²SCAN single point with band energies (18 atoms, 256 k-points, bands at 102 k-points, spin-polarised): 2.5 min on 16 vCPUs (Intel Xeon).", "r²SCAN single point with density of states (18 atoms, 4×4×4 k-mesh, 8×8×8 k-mesh for the density of states, spin-polarised): 56 s on 16 vCPUs (AMD EPYC).", "r²SCAN+SOC single point with density of states (18 atoms, 4×4×4 k-mesh, 8×8×8 k-mesh for the density of states): 8.0 min on 16 vCPUs (Intel Xeon).", "Together these used 8.2 vCPU-hours."]}}